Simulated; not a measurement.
{"film": "Cu", "face": "Cu(111)", "precursor": "Cu(acac)2", "co_reactants": ["Al(CH3)3"], "abbreviations": {"Hacac": "acetylacetone (enol), C5H8O2", "acac": "acetylacetonate, C5H7O2"}, "about": "A calculated cycle of thermal atomic layer deposition (ALD), in growth on one face of the film itself, so it says nothing of nucleation on another material. Its values are calculated, and use a measurement only where they say so. The precursor and the process may never have been tried, and volatility wasn't calculated. * marks an adsorbed species, (g) a gas and (s) a solid. Formulas show which atoms are joined, and no multiple bonds.", "caveat": "In rev-vdW-DF2's tests of this slab with Cl, CO and an adatom, a finer k-mesh than the energies' moved an energy of adsorption by up to 0.02 eV (1.4%), a wider cell (where the site was the same) by 0.03 eV (2.2%), and more held layers by 0.04 eV (3.0%), where the percentages are of those energies' mean size.", "series": ["Thermal ALD on Cu(111) with Al(CH3)3, in which the metal's precursor changes", "Thermal ALD on Cu(111) from Cu(acac)2, in which the co-reactant changes", "Thermal ALD from Cu(acac)2 and Al(CH3)3, in which the film or its face changes"], "conditions": "Cu(acac)2 at 10 Pa for 2 s, then Al(CH3)3 at 100 Pa for 10 s, each followed by 5 s in vacuum. Single Al(CH3)3 units are in equilibrium with larger molecules, which are taken to land as such units with no barrier.", "method": {"slab": "The slab was cut from the crystal at rev-vdW-DF2's lattice (a = 3.608 Å), and is 6.2 Å thick, with its lowest 50% of atoms held.", "dft": "Plane-wave PAW DFT in our DFT code. Each adsorbed fragment and each step was calculated alone on a slab about 11 to 14 Å wide. Learned potentials proposed poses and paths, and rev-vdW-DF2 gave the structures and the adsorbates' harmonic vibrations. r²SCAN+rVV10, optB88-vdW and RPBE are single points on those. optB88-vdW is close kin to rev-vdW-DF2, so their agreement shows little. RPBE has no dispersion, and can leave a molecule unbound on those structures, which acts as a false barrier to its landing, so its kinetics means little for bulky precursors.", "network": "The steps were listed by rule: the loss of each ligand, the scissions of small fragments, chosen transfers of H and of ligands, and the ways to volatile products. A step outside that list may be faster. A metal complex or silane that any of our cycles doses is taken only in the pose in which it lands, even where a step makes it on the face. Some have a form that is lower by 0.2 to about 2 eV, so such a step can be far too slow. A larger ligand breaks down only by the one or two routes that a rough search with the learned potential PET-MAD found easiest, and takes H in one order. That choice matters: for one Ru precursor, adding other cycles' carbon fragments cut the growth 7 to 600 times, and the precursor's own deposition thousands of times. The co-reactant by itself runs on all this cycle's steps, which depend on the precursor's ligands, so its own deposit, and whether growth counts as self-limited, can differ greatly between cycles on one face.", "rates": "Harmonic transition-state theory, on the adsorbates' own modes less a saddle's lowest, with those under 50 cm⁻¹ raised to that, and ideal gases with their full entropy. There's no tunnelling, and equivalent paths count once. Diffusion and a molecule's landing in its adsorbed state are assumed to have no barrier. An atom joins or leaves a solid, with no barrier, as a bare adatom. On a flat face a lone one usually lies well above the solid, so the last ligand may leave more easily at a real step or island. A metal atom can also do so with one of the face's O, as at a kink, and in a further run with one halogen. Either can give etching, which may or may not be real. Where DFT's layers of a compound film's own elements, or of Al or Zn, gather into islands, atoms also pass straight between those and the solids, which can speed etching as well as growth, though a step's values are a lone adatom's. Other atoms first have to leave theirs.", "simulation": "Our own mean-field rate equations, with 15 sites a nm² and nothing fitted to measurements, ran from the clean face for up to 100 cycles. Residues can go on building up for thousands, so even a growth that isn't marked as still changing may later fall, or stop. By-products never return, one with a metal, Si or B but no C or H leaves no faster than its vapour pressure in that functional allows (where it isn't also a reactant, and the calculated solids and 100 Pa of O2 can make it up; RPBE's is often many powers of ten above the others', and can give false etching), and the face keeps its structure. In a cycle, residues stay on top and block the face, and a solid that their chemical potentials favour is only noted. The precursor was also run by itself, on the steps that all its cycles on this face share, and once more with its metal's carbides, nitrides, oxides and phosphides free to grow and one atomic layer of the film within reach. Any carbon of its own can also become graphite, with no barrier, in a third such run, and in no other. In those three its own O, and its N except on a nitride, are crowded as its other fragments are. No other solid has a surface of its own, so the model can miss the growth of an oxide that ends a real window. The cycles ended sooner only where they repeated exactly, or were very slow to integrate. Any others are marked as still changing if their deposit varied by over 5% plus 0.005 atoms a nm² in the last 30, unless they swing. A swing's mean can depend on the time steps. Bare foreign adatoms that are under 1e-20 a site name no solid, unless the face also holds islands of them, or bare carbon chains.", "crowding": "A fragment's binding weakens as in DFT's layers of it, or of one with the same two or more atoms other than H, and steeply beyond the densest, which a small cell can make too sharp for a large ligand. Any other, and NH3, is raised by the layer's spreading pressure times its van der Waals footprint, and if it's volatile by at most its binding. Any attraction in DFT's layers is left out, unless single atoms gather into islands. A gas with a calculated vapour pressure counts as volatile above 1e-4 Pa, a sharp switch that can itself start or stop the growth. Only this cycle's own layers lend their curves, so another cycle on this face may crowd the same fragment differently. A molecule that may lie on top of the layer takes almost no room, so one that evaporates slowly can pile up past a layer. A metal complex's saddle is raised as its reactants are, and any other by the mean of its two sides. There are no hydrogen bonds between unlike species, so NH3 and H2O are hindered too much. In 5678 of our rev-vdW-DF2 calculations of a fragment or a saddle in a layer of another, made after this rule was chosen, the mean rise was 0.52 eV, and 0.80 eV by this rule, whose mean error was 0.50 eV (77% of the rises' mean size). 40% of those layers were of O, CO, Cl or F, and 75% on pure metals. A full layer can jam, since a step's products need their whole size in it, which can give a false lack of growth. Growth can be very sensitive to those sizes: making one residue 7% smaller cut one cycle's a hundredfold, and giving fragments that differ only in H their own sizes, in place of one, moved some onsets by over 200 K, in several functionals alike. The model also assumes that H crowds only H, that bare metal atoms crowd only each other, that a co-reactant's own O, N, halogen, Si, B, Al or Zn species crowd only each other (but for O beside a halide or oxide precursor), and that all the rest crowd each other. In DFT's layers those groups do crowd each other. The assumption stands in for a real layer's defects and for reactions on top of it, so the groups' amounts can add up to more than a real face holds. One further run has a single group. Where a layer was calculated in two cells, and its lone fragment binds more strongly in the wider one than in the narrower, that gain is left out, as is any smaller repulsion."}, "checks_against_measurements": ["This model missed our pass mark against published processes (70% of each outcome right, and temperatures within 50 K, better than guessing their median and 75% in order). So did an earlier version, whose cases guided its changes. It ran at its own doses, on flat faces, and is fitted to no case, but wasn't built blind to any. Growth counted, self-limited or not, at any temperature that the paper tried, unless one foreign solid stayed favoured. The figures are rev-vdW-DF2's. Its new cases are too few for a pass. Of 6 processes that grew the metal, it grew it in 3, but all of those are just old cases with one more dose. In 6 that grew an oxide or a nitride, it grew no metal, but nothing else either. For 7 precursors, its temperatures of decomposition were a mean 219 K from the published ones (42% of the absolute temperature; +162 K with its sign), or 120 K (23%; +40 K) if their carbon can become graphite, against 85 K for guessing their median. Many of the published ones are only upper bounds, and one is disputed. On the old cases, which are no test of the changes, it grew the metal in 19 of the 24 that did (RPBE in 4, and rev-vdW-DF2 in 2 if every adsorbate crowds every other), and wrongly in 3 of the 11 that didn't. It was off by 78 K (16%; +58 K) in 18 lowest reported temperatures of growth, against 47 K for guessing, and by 267 K (50%; +255 K) in 8 of decomposition, or 126 K (24%; +37 K) with graphite, against 86 K. Temperatures outside 50 to 650 °C count as those ends, and without graphite 9 of the 15 precursors didn't decompose below 650 °C. Most of the processes that grew the metal burn the ligands of Ru, Rh or Ir, and none confirms the model's growth from a chloride, or of a silicide or an aluminide.", "The model also missed our pass mark on published processes for Co, Cu, Ni, Pt, W and four nitrides, with no silicide or aluminide among them. They were listed beforehand, but the model was then changed after runs on closely related cycles, and a few weren't calculated. In rev-vdW-DF2 it grew the metal in 13 of 15 that did (7 if every adsorbate crowds every other, and 4 in RPBE), though two of those were only a Cu precursor's own decomposition. The count stayed at 13 until more of nitrogen's steps were added, which made it 14, but that came after these results had been seen, so the gain is no test. It grew the metal in just 2 of 12 more that had been set aside as poorer tests. It grew a conducting nitride in 2 of 10 that did, and only from 450 °C. Of 28 that gave an oxide, another nitride or nothing, it wrongly grew the conductor in 11 (4 with that crowding), and nothing in 14. With O₂ or O₃ as the only co-reactant, all 12 processes of Co, Cu, Ni and W really gave oxides, but it gave the metal in 7. It was off by a mean 122 K (23% of the absolute temperature; +89 K with its sign) in 11 lowest reported temperatures of growth, most of all on the nitrides, against 79 K for guessing their median. In 11 temperatures of decomposition, many only bounds and none on Cu or Ni, it was off by 264 K (51%; +264 K), or 135 K (26%; +84 K) with graphite, against 66 K. Those figures count as 650 °C the 2 that didn't grow below that, and the 7 that didn't decompose (1 with graphite).", "Against the tabulated enthalpies of 26 whole reactions of 12 precursors (halides, carbonyls and RuO₄), for each molecule of precursor, the mean absolute error was 1.57 eV (47% of the mean size) in rev-vdW-DF2, 1.59 (47%) in r²SCAN+rVV10, 1.94 (57%) in optB88-vdW and 1.76 (52%) in RPBE. Every one was too far uphill in every method, so the methods' spread doesn't show this error. VASP repeated three of them in all but RPBE, and was a further 0.05 to 0.36 eV uphill (2% to 13% of the error). In rev-vdW-DF2, 93 differences between them of over 0.3 eV (5.1 on average) were 15% off, and 95% had the right sign. So rev-vdW-DF2 missed our pass mark (0.5 eV and 15%). For 3 that burn two precursors' ligands, the mean absolute error was 5.53 eV (8.9% of the mean size) in rev-vdW-DF2, 4.46 (7.1%) in r²SCAN+rVV10, 5.67 (9.1%) in optB88-vdW and 4.88 (7.8%) in RPBE. So rev-vdW-DF2 missed our pass mark (the same).", "Against 15 barriers of small molecules on Ru, Rh, Ir and NiAl, derived from measurements (three are those of functionals that match molecular beams, one of them RPBE), the mean absolute error was 0.41 eV (46% of the mean size) in rev-vdW-DF2, 0.50 (55%) in r²SCAN+rVV10, 0.35 (39%) in optB88-vdW and 0.16 (18%) in RPBE. On average rev-vdW-DF2 put the 7 from the gas 0.56 eV (77%) too low, the 5 splittings on the surface 0.29 eV (31%) too low and the 3 recombinations 0.28 eV (22%) too high. In rev-vdW-DF2, 29 differences between them of over 0.2 eV (0.87 on average) were 58% off, and 86% had the right sign. So rev-vdW-DF2 missed our pass mark (0.2 eV and 25%, with differences under 50% off and 85% right in sign). RPBE met it. Trends between faces are barely tested. No measured case had a halogen, a precursor or a large ligand, or was on Mo or a silicide.", "Against 9 binding energies of H, O and small molecules on Ru, Rh and Ir, derived from measurements, the mean absolute error was 0.33 eV (29% of the mean size) in rev-vdW-DF2, 0.49 (43%) in r²SCAN+rVV10, 0.33 (29%) in optB88-vdW and 0.29 (25%) in RPBE. In rev-vdW-DF2, all of them were too strong. RPBE's error is mostly that of NH₃ and two alkanes, which it binds too weakly or not at all. In rev-vdW-DF2, 7 differences between them of over 0.2 eV (0.61 on average) were 25% off, and 100% had the right sign. So rev-vdW-DF2 missed our pass mark (0.2 eV and 25%, with differences under 50% off and 85% right in sign). Trends between faces are barely tested. No measured case had a halogen, a precursor or a large ligand, or was on Mo or a compound."], "this_network": {"fragments": 60, "steps": {"with a saddle": 85, "with an estimated top": 2}, "layers": 13}, "how_steps_are_given": "Each functional's list is the reaction energy and the barrier (electronic, in eV), and log10 of the rate constant per second at 200, 300 and 400 °C. All are for the bare face, and count from reactants that lie apart, so crowding changes them. A rate is the constant times each reactant's coverage, and a landing's is for one site at its dose's pressure. The bonds and the prefactor are rev-vdW-DF2's, and the prefactor goes with the electronic barrier at 300 °C. The lists of fastest steps rank only scissions, chosen transfers and desorption, and not additions or most other reverse steps, which may be faster.", "cycle": {"simulation": "rev-vdW-DF2's at 300 °C", "outcome": "self-limited growth, with solid Al2O3 favoured", "its last cycle's balance for each Cu atom, to two figures, without traces but with side reactions, which an endless supply of gas can make huge": "Cu(acac)2(g) + 2 Al(CH3)3(g) → Cu(s) + 2 Al(acac)(CH3)2(g) + 2 CH3(g)", "route": "One closed route along that cycle's net flows, for one unit of Cu. Others run beside it, so its net reaction needn't be the balance.", "net": {"reaction": "Cu(acac)2(g) + 2 Al(CH3)3(g) → Cu(s) + 2 Al(acac)(CH3)2(g) + 2 CH3(g)", "electronic energy, and free energy at 200, 300 and 400 °C with each gas at 1 bar, in eV": {"rev-vdW-DF2": [-1.61, -2.19, -2.29, -2.39], "r²SCAN+rVV10": [-2.0, -2.58, -2.68, -2.78], "optB88-vdW": [-1.72, -2.3, -2.4, -2.49], "RPBE": [-1.3, -1.88, -1.97, -2.07]}, "agreement": "The functionals agree on the sign at 300 °C, where they differ by up to 0.71 eV, or 30% of its mean size.", "by_other_methods": {"about": "Enthalpy at 298 K, partly from measurement. The gases and the solid's free atoms are in each method, in Gaussians, with rev-vdW-DF2's vibrations. The atoms condense by their elements' measured enthalpies of sublimation (CRC Handbook, 2000), and a compound forms from its elements in rev-vdW-DF2. It has no spin–orbit coupling, whose lowering of a heavy atom would put deposition further downhill. No rate or simulation uses it. Against the tabulated enthalpies of 12 reductions of gaseous halides and oxides by H₂, the mean absolute error was 0.46 eV (20% of the mean size) in ωB97M-V, 0.55 (23%) in ωB97M(2) and 0.35 (15%) in CCSD(T). So ωB97M-V missed our pass mark (0.5 eV and 15%). On the 26 reactions by which the slabs' methods were checked, the mean absolute error was 0.72 eV (21% of the mean size) in ωB97M-V, 0.85 (25%) in ωB97M(2) and 0.32 (9.4%) in CCSD(T). On the 3 that burn ligands, the mean absolute error was 1.68 eV (2.7% of the mean size) in ωB97M-V, 1.68 (2.7%) in ωB97M(2) and 0.32 (2.1%) in CCSD(T) (on the 1 that gave a value). No scored case had Rh or Ir.", "enthalpy_at_25_°C_eV": {"ωB97M-V": -1.67, "ωB97M(2)": -1.7}}}, "doses": [{"dose": "Cu(acac)2", "sum": "Cu(acac)2(g) + 2 Al* → Cu(s) + 2 Al(acac)*", "steps": [{"step": "Cu(acac)2(g) → Cu(acac)2*", "rev-vdW-DF2": [-1.55, 0.0, 3.7, 3.7, 3.6], "r²SCAN+rVV10": [-2.0, 0.0, 3.7, 3.7, 3.6], "optB88-vdW": [-1.8, 0.0, 3.7, 3.7, 3.6], "RPBE": [0.94, 0.94, -11.4, -9.6, -8.2]}, {"step": "Cu(acac)2* → Cu(acac)* + acac*", "rev-vdW-DF2": [-0.04, 0.1, 11.4, 11.6, 11.7], "r²SCAN+rVV10": [-0.05, 0.1, 11.4, 11.6, 11.8], "optB88-vdW": [0.02, 0.11, 11.3, 11.5, 11.7], "RPBE": [-0.54, 0.0, 13.0, 13.1, 13.1], "bonds_at_the_saddle": "Cu–O 2.41 Å", "log10_prefactor": 12.5}, {"step": "Cu(acac)* → Cu* + acac*", "rev-vdW-DF2": [0.57, 0.67, 5.7, 7.0, 7.8], "r²SCAN+rVV10": [0.52, 0.65, 5.9, 7.1, 7.9], "optB88-vdW": [0.53, 0.62, 6.3, 7.4, 8.2], "RPBE": [0.96, 1.08, 1.3, 3.3, 4.7], "bonds_at_the_saddle": "Cu–O 2.54 Å", "log10_prefactor": 12.8}, {"step": "Al* + acac* → Al(acac)*", "times": "2", "rev-vdW-DF2": [-2.3, 0.04, 12.2, 12.2, 12.2], "r²SCAN+rVV10": [-2.19, 0.11, 11.3, 11.5, 11.7], "optB88-vdW": [-2.32, 0.02, 12.3, 12.4, 12.4], "RPBE": [-2.82, 0.08, 11.7, 11.8, 11.9], "bonds_at_the_saddle": "Al–O 3.03 Å", "log10_prefactor": 12.5}, {"step": "Cu* → Cu(s)", "reaction_energy_eV": {"rev-vdW-DF2": -0.81, "r²SCAN+rVV10": -0.97, "optB88-vdW": -0.76, "RPBE": -0.7}}]}, {"dose": "Al(CH3)3", "sum": "2 Al(acac)* + 2 Al(CH3)3(g) → 2 Al(acac)(CH3)2(g) + 2 Al* + 2 CH3(g)", "steps": [{"step": "Al(CH3)3(g) → Al(CH3)3*", "times": "2", "rev-vdW-DF2": [-0.78, 0.0, 5.0, 4.9, 4.9], "r²SCAN+rVV10": [-1.11, 0.0, 5.0, 4.9, 4.9], "optB88-vdW": [-0.85, 0.0, 5.0, 4.9, 4.9], "RPBE": [0.27, 0.27, -1.9, -1.2, -0.7]}, {"step": "Al(CH3)3* → Al(CH3)2* + CH3*", "times": "2", "note": "Its top isn't a converged saddle, but is held where a learned potential's was.", "rev-vdW-DF2": [0.06, 0.23, 10.6, 11.0, 11.3], "r²SCAN+rVV10": [-0.01, 0.21, 10.8, 11.2, 11.5], "optB88-vdW": [0.16, 0.3, 9.9, 10.5, 10.8], "RPBE": [0.05, 0.25, 10.4, 10.9, 11.2], "log10_prefactor": 13.1}, {"step": "Al(CH3)2* → Al(CH3)* + CH3*", "times": "2", "rev-vdW-DF2": [0.26, 0.53, 5.8, 6.8, 7.5], "r²SCAN+rVV10": [0.1, 0.47, 6.5, 7.4, 8.0], "optB88-vdW": [0.38, 0.59, 5.2, 6.3, 7.1], "RPBE": [0.44, 0.68, 4.3, 5.6, 6.5], "bonds_at_the_saddle": "Al–C 2.88 Å", "log10_prefactor": 11.5}, {"step": "Al(CH3)* → Al* + CH3*", "times": "2", "rev-vdW-DF2": [1.15, 1.47, -3.0, -0.3, 1.6], "r²SCAN+rVV10": [1.11, 1.59, -4.2, -1.3, 0.7], "optB88-vdW": [1.22, 1.49, -3.1, -0.4, 1.5], "RPBE": [1.59, 1.8, -6.4, -3.1, -0.8], "bonds_at_the_saddle": "Al–C 2.66 Å", "log10_prefactor": 12.7}, {"step": "Al(acac)* + CH3* → Al(acac)(CH3)*", "times": "2", "rev-vdW-DF2": [-0.8, 0.32, 9.1, 9.7, 10.2], "r²SCAN+rVV10": [-0.7, 0.41, 8.2, 8.9, 9.5], "optB88-vdW": [-0.94, 0.27, 9.6, 10.1, 10.5], "RPBE": [-0.78, 0.27, 9.7, 10.2, 10.6], "bonds_at_the_saddle": "Al–C 2.98 Å", "log10_prefactor": 12.5}, {"step": "Al(acac)(CH3)* + CH3* → Al(acac)(CH3)2*", "times": "2", "rev-vdW-DF2": [0.16, 0.81, 3.5, 5.0, 6.1], "r²SCAN+rVV10": [0.39, 0.91, 2.5, 4.2, 5.4], "optB88-vdW": [0.06, 0.75, 4.2, 5.6, 6.6], "RPBE": [-0.4, 0.78, 3.9, 5.4, 6.4], "bonds_at_the_saddle": "Al–C 2.09 Å", "log10_prefactor": 12.2}, {"step": "Al(acac)(CH3)2* → Al(acac)(CH3)2(g)", "times": "2", "rev-vdW-DF2": [0.72, 0.72, 9.9, 11.1, 11.9], "r²SCAN+rVV10": [0.95, 0.95, 7.4, 9.0, 10.1], "optB88-vdW": [0.9, 0.9, 8.0, 9.5, 10.5], "RPBE": [-0.38, 0.0, 13.0, 13.1, 13.1], "log10_prefactor": 17.4}, {"step": "CH3* → CH3(g)", "times": "2", "rev-vdW-DF2": [1.63, 1.63, -0.2, 2.6, 4.5], "r²SCAN+rVV10": [1.7, 1.7, -0.9, 2.0, 4.1], "optB88-vdW": [1.55, 1.55, 0.6, 3.3, 5.1], "RPBE": [1.05, 1.05, 5.9, 7.7, 8.9], "log10_prefactor": 16.9}]}]}, "competing_reactions": {"fastest_steps_of_each_reactant_and_ligand": {"Cu(acac)2*": [{"step": "Cu(acac)2* → Cu(acac)* + acac*", "values": "as above"}, {"step": "Cu(acac)2* + H* → Cu(acac)* + Hacac*", "note": "Its top is the highest of several saddles.", "rev-vdW-DF2": [-0.14, 0.66, 5.8, 7.0, 7.9], "r²SCAN+rVV10": [0.23, 0.85, 3.8, 5.3, 6.4], "optB88-vdW": [-0.08, 0.69, 5.5, 6.7, 7.6], "RPBE": [-0.96, 0.73, 5.1, 6.4, 7.4], "bonds_at_the_saddle": "Cu–O 2.03 Å, O–H 1.48 Å", "log10_prefactor": 12.8}, {"step": "Cu(acac)2* → Cu(acac)2(g)", "rev-vdW-DF2": [1.55, 1.55, 1.6, 4.4, 6.4], "r²SCAN+rVV10": [2.0, 2.0, -3.2, 0.4, 2.9], "optB88-vdW": [1.8, 1.8, -1.0, 2.2, 4.5], "RPBE": [-0.94, 0.0, 13.0, 13.1, 13.1], "log10_prefactor": 18.0}], "Al(CH3)3*": [{"step": "Al(CH3)3* → Al(CH3)2* + CH3*", "values": "as above"}, {"step": "Al(CH3)3* → Al(CH3)3(g)", "rev-vdW-DF2": [0.78, 0.78, 8.6, 9.9, 10.8], "r²SCAN+rVV10": [1.11, 1.11, 5.1, 7.1, 8.4], "optB88-vdW": [0.85, 0.85, 7.9, 9.3, 10.3], "RPBE": [-0.27, 0.0, 13.0, 13.1, 13.1], "log10_prefactor": 16.8}], "acac*": [{"step": "acac* → CH3C(O)CHC(CH2)O* + H*", "rev-vdW-DF2": [0.44, 1.16, 1.4, 3.2, 4.5], "r²SCAN+rVV10": [0.18, 1.05, 2.5, 4.1, 5.3], "optB88-vdW": [0.57, 1.29, -0.1, 2.0, 3.5], "RPBE": [0.95, 1.57, -3.0, -0.4, 1.4], "bonds_at_the_saddle": "C–H 1.68 Å", "log10_prefactor": 13.4}, {"step": "acac* → CH3C(CH)O* + CH3CO*", "rev-vdW-DF2": [1.1, 1.28, -0.8, 1.4, 3.1], "r²SCAN+rVV10": [1.03, 1.26, -0.6, 1.6, 3.2], "optB88-vdW": [1.2, 1.38, -1.9, 0.6, 2.3], "RPBE": [1.09, 1.5, -3.2, -0.5, 1.4], "bonds_at_the_saddle": "C–C 2.19 Å", "log10_prefactor": 12.7}], "CH3*": [{"step": "CH3* → CH3(g)", "values": "as above"}, {"step": "CH3* → CH2* + H*", "rev-vdW-DF2": [0.78, 1.39, -0.8, 1.6, 3.2], "r²SCAN+rVV10": [0.71, 1.39, -0.8, 1.5, 3.2], "optB88-vdW": [0.83, 1.44, -1.3, 1.1, 2.8], "RPBE": [0.87, 1.47, -1.6, 0.9, 2.6], "bonds_at_the_saddle": "C–H 2.09 Å", "log10_prefactor": 13.8}]}, "the_precursor_alone": {"about": "One dose and purge of the precursor on the clean face at 400 °C, in rev-vdW-DF2's simulation.", "gases_given_off_less_taken_up_per_nm2": {"CH2CO(g)": 6.4, "Cu(acac)2(g)": -5.8, "Hacac(g)": 5.2, "H2O(g)": 2.4, "CH3CCH(g)": 2.2, "H2(g)": 0.94, "CO(g)": 0.016}, "left_on_each_nm2": {"CH3C(C)O*": 2.9, "CH2CC*": 1.2, "O*": 1.1, "CH3CC*": 0.085, "CH3C(CH)O*": 0.054}, "one_of_its_routes": "Cu(acac)2(g) → Cu(s) + 4/3 Hacac(g) + 2/3 CH3C(C)O* + 2/3 CH2CO(g)", "steps": [{"step": "Cu(acac)2(g) → Cu(acac)2*", "values": "as above"}, {"step": "Cu(acac)2* → Cu(acac)* + acac*", "values": "as above"}, {"step": "Cu(acac)* → Cu* + acac*", "values": "as above"}, {"step": "acac* → CH3C(O)CHC(CH2)O* + H*", "times": "2/3", "values": "as above"}, {"step": "CH3C(O)CHC(CH2)O* → CH3C(CH)O* + CH2CO*", "times": "2/3", "rev-vdW-DF2": [1.32, 1.32, 0.9, 3.3, 5.0], "r²SCAN+rVV10": [1.51, 1.53, -1.4, 1.4, 3.3], "optB88-vdW": [1.31, 1.31, 1.2, 3.5, 5.2], "RPBE": [0.72, 0.98, 4.5, 6.2, 7.5], "bonds_at_the_saddle": "C–C 2.54 Å", "log10_prefactor": 14.9}, {"step": "CH3C(CH)O* → CH3C(C)O* + H*", "times": "2/3", "rev-vdW-DF2": [0.83, 1.45, -0.7, 1.8, 3.5], "r²SCAN+rVV10": [0.8, 1.48, -1.0, 1.5, 3.3], "optB88-vdW": [0.87, 1.5, -1.2, 1.3, 3.1], "RPBE": [0.86, 1.53, -1.5, 1.1, 2.9], "bonds_at_the_saddle": "C–H 1.86 Å", "log10_prefactor": 14.5}, {"step": "acac* + H* → Hacac*", "times": "4/3", "rev-vdW-DF2": [-0.1, 0.94, 4.2, 5.8, 7.0], "r²SCAN+rVV10": [0.28, 1.18, 1.6, 3.7, 5.2], "optB88-vdW": [-0.1, 0.99, 3.6, 5.4, 6.6], "RPBE": [-0.41, 1.01, 3.3, 5.1, 6.4], "bonds_at_the_saddle": "O–H 1.42 Å", "log10_prefactor": 14.1}, {"step": "Hacac* → Hacac(g)", "times": "4/3", "rev-vdW-DF2": [0.58, 0.58, 10.8, 11.7, 12.3], "r²SCAN+rVV10": [0.81, 0.81, 8.3, 9.7, 10.6], "optB88-vdW": [0.73, 0.73, 9.2, 10.4, 11.2], "RPBE": [-0.42, 0.0, 13.0, 13.1, 13.1], "log10_prefactor": 16.8}, {"step": "CH2CO* → CH2CO(g)", "times": "2/3", "rev-vdW-DF2": [0.39, 0.39, 12.1, 12.6, 13.0], "r²SCAN+rVV10": [0.55, 0.55, 10.4, 11.2, 11.8], "optB88-vdW": [0.42, 0.42, 11.7, 12.3, 12.7], "RPBE": [-0.16, 0.0, 13.0, 13.1, 13.1], "log10_prefactor": 16.0}, {"step": "Cu* → Cu(s)", "values": "as above"}]}, "by_thermodynamics": {"about": "Each reactant's most favourable overall reaction by itself or with the film, whatever its rate, among the calculated solids and this network's gases, by rev-vdW-DF2's free energy at 300 °C.", "Cu(acac)2": {"reaction": "Cu(acac)2(g) → Cu(s) + 9/2 C(s) + 2 CO2(g) + 7/2 CH4(g)", "electronic energy, and free energy at 200, 300 and 400 °C with each gas at 1 bar, in eV": {"rev-vdW-DF2": [-3.47, -6.43, -6.98, -7.52], "r²SCAN+rVV10": [-3.21, -6.17, -6.73, -7.27], "optB88-vdW": [-3.44, -6.4, -6.96, -7.5], "RPBE": [-3.61, -6.57, -7.13, -7.67]}, "agreement": "The functionals agree on the sign at 300 °C, where they differ by up to 0.40 eV, or 6% of its mean size."}, "Al(CH3)3": {"reaction": "3 Cu(s) + Al(CH3)3(g) → Cu3Al(s) + 3/4 C(s) + 9/4 CH4(g)", "electronic energy, and free energy at 200, 300 and 400 °C with each gas at 1 bar, in eV": {"rev-vdW-DF2": [-2.03, -2.38, -2.45, -2.52], "r²SCAN+rVV10": [-2.12, -2.47, -2.55, -2.61], "optB88-vdW": [-1.83, -2.18, -2.25, -2.32], "RPBE": [-1.89, -2.24, -2.31, -2.38]}, "agreement": "The functionals agree on the sign at 300 °C, where they differ by up to 0.30 eV, or 13% of its mean size."}}, "decomposition_in_the_gas": {"method": "Single points in Gaussian bases in our DFT code, on PBE0-D3(BJ) structures, for the single steps that a search with the learned potential OrbMol-v2 found likeliest. Saddles have transition-state theory's rates, and bonds that break without one a ceiling, from rejoining at every collision. The rates are for 10 Pa of the vapour in 100 Pa of N2, and are forward ones alone, so less is lost where the products rejoin. Surfaces, chains and routes of several steps aren't counted, and can be far faster. Against 5 measured rates of silanes' and aluminium alkyls' eliminations at high pressure, the rates were off by a mean factor of 18.1 in ωB97M-V, 19.8 in PBE0-D3(BJ) and 86.0 in r²SCAN-D4. As free-energy barriers, in ωB97M-V, 8 differences between them of over 0.2 eV (0.68 on average) were 29% off, and 100% had the right sign. So ωB97M-V missed our pass mark (tenfold, with differences under 50% off and 85% right in sign). No transition metal's rate was checked, nor the slowing at low pressure. These rates aren't in the simulation.", "Cu(acac)2": {"fastest_at_400_°C": "Cu(acac)2 → Cu(acac) + acac", "log10 of a ceiling on the calculated channels' forward rate per second at 200, 300 and 400 °C": {"ωB97M-V": [-11.2, -6.0, -2.1], "PBE0-D3(BJ)": [-11.6, -6.8, -3.0], "r²SCAN-D4": [-8.2, -4.2, -1.4], "ωB97M(2)": [-9.2, -4.1, -0.4]}}, "Al(CH3)3": {"fastest_at_400_°C": "Al(CH3)3 → Al(CH3)2 + CH3", "log10 of a ceiling on the calculated channels' forward rate per second at 200, 300 and 400 °C": {"ωB97M-V": [-21.6, -14.8, -9.9], "PBE0-D3(BJ)": [-18.9, -12.6, -8.1], "r²SCAN-D4": [-17.6, -11.4, -7.1], "ωB97M(2)": [-21.1, -14.3, -9.6], "CCSD(T)": [-20.3, -13.7, -9.0]}}}}, "simulated_growth": {"about": "Simulated every 25 °C. Growth is the metal's atoms a nm² in the last cycle, and counts from 0.15. It's unlimited, as in chemical vapour deposition, if it's over 30 or if a dose of the precursor by itself still deposits over a quarter as much after 200 to 1,900 s of it, on the shared steps, which lack any traps or routes that this cycle's add. That deposit may then still be changing, by tenfold or more. What one reactant deposits otherwise is named at about that share, and etching is a net loss of the metal. Such rates assume an endless supply of gas. Self-limited growth needn't be saturated, since the cycle may clear the residues that stop a reactant by itself. A window is where growth is self-limited, the metal's share of the deposit is within 9 at.% of the film's, the precursor doesn't go on depositing with its residues, and no foreign solid is named. One is named only if it's favoured at the end of every dose (in unlimited growth, of the precursor's), among the elements and the incomplete set of compounds, nearly all binary, that were calculated. The face also has to hold over one atom a nm² of each of its foreign elements, even if only in whole ligands, so a solid may be favoured within a window too. Of several, the one that gains most for each of its atoms is named, though another may be more stable. Where the cycles swing, and no solid passes that test in all of them, one that passes it in over half of them is named. All four functionals put every checked deposition from a halide, a carbonyl or RuO4 too far uphill, by about half of its enthalpy's mean size, so a lack of growth, or etching, may be false even where they agree.", "doubt": "As the precursor lands, a ligand already lets go of much of its hold on the metal, so its binding includes that, and its first barriers aren't those of the whole molecule. Whether a search finds such a form is partly chance, and can make similar precursors' binding differ by over 2 eV. The precursor's carbon has no sink in the model's main runs, so any that stays shuts the face, and limits the growth by assumption. A lack of deposition by the precursor alone, or a window's upper end, is therefore no sign that it's stable. In the other limit, if its carbon can also become graphite with no barrier, which may be too easy, the precursor alone first goes on depositing at 450 °C in rev-vdW-DF2. Only bare C atoms and chains become graphite, so any other fragments can jam the face, and delay that by over 100 K. At 250 to 275 and 350 °C in rev-vdW-DF2; 350 and 400 °C in optB88-vdW the cycles don't settle, but swing, and their mean is given. Such swings need the model's uniform layer, and may not be real.", "rev-vdW-DF2": {"outcomes": {"50 to 150 °C": "no growth of Cu", "175 to 200 °C": "no growth of Cu, with solid C favoured", "225 °C": "self-limited growth, with solid C favoured", "250 to 350 °C": "self-limited growth, with solid Al2O3 favoured", "375 °C": "the cycles deposit an excess of the co-reactant's metal, with solid Al2O3 favoured; the co-reactant by itself, from the clean face, goes on depositing its own metal", "400 to 450 °C": "growth, off the film's composition, with solid Al2O3 favoured; the co-reactant by itself, from the clean face, goes on depositing its own metal", "475 to 650 °C": "the cycles deposit an excess of the co-reactant's metal, off the film's composition, with solid C favoured; the co-reactant by itself, from the clean face, goes on depositing its own metal"}, "°C": [100, 150, 200, 250, 300, 350, 400], "Cu in a cycle": [0.065, 0.045, 0.14, 0.56, 1.4, 2.5, 3.1], "Al in a cycle": [0, 0, 0, 0, 0, 0, 1.7], "Cu from the precursor alone, with no sink for its carbon": [0, 0.023, 0, 0, 0, 0.013, 0], "Cu from the precursor alone, if its residues can form solids, and its carbon graphite, with no barrier": [0, 0.023, 0, 0, 0, 0.013, 0], "atoms from Al(CH3)3 alone, in one dose after a long exposure of the clean face": [0, 0, 0, 0, 0.03, 0.41, 3.9], "still_changing_in_the_last_cycle": "100, 225 and 400 °C", "earlier_cycles_that_did_grow_where_the_last_doesn't,_if_ten_or_more": {"100 °C": 11, "125 °C": 25, "150 °C": 15}, "where_the_layer_swings_from_cycle_to_cycle_so_that_the_last_ones'_mean_is_given": "250 to 275, 350 and 425 to 525 °C", "C left in broken ligands by its first dose": [0.7, 4.1, 11, 17, 17, 14, 13], "at_200_°C_where_the_cycles_give_no_growth": {"left_on_each_nm2": {"CH3C(CH)O*": 5.4, "Al(CH3)*": 0.29, "CH3C(C)O*": 0.18}, "most_limiting_step": "CH3* → CH3(g), in the dose and purge of Al(CH3)3. Its barrier on the bare face is 1.63 eV. Made ten times faster both ways, it raises the growth a few cycles later from 0.14 to 0.24, the most of 6 tried that pile up no residue. Over the last 20 of 200 more cycles the mean growth is 0.44 with that haste, and 0.14 without."}}, "r²SCAN+rVV10": {"outcomes": {"50 to 100 °C": "no growth of Cu", "125 °C": "self-limited growth", "150 to 175 °C": "self-limited growth, with solid C favoured", "200 °C": "self-limited growth, with solid Al2O3 favoured", "225 to 250 °C": "no growth of Cu, with solid Al2O3 favoured", "275 °C": "growth, with solid Al2O3 favoured; the co-reactant by itself, from the clean face, goes on depositing its own metal", "300 to 375 °C": "growth, off the film's composition, with solid Al2O3 favoured; the co-reactant by itself, from the clean face, goes on depositing its own metal", "400 to 475 °C": "the cycles deposit an excess of the co-reactant's metal, off the film's composition, with solid Al2O3 favoured; the co-reactant by itself, from the clean face, goes on depositing its own metal", "500 to 650 °C": "the cycles deposit an excess of the co-reactant's metal, off the film's composition, with solid C favoured; the co-reactant by itself, from the clean face, goes on depositing its own metal"}, "°C": [100, 150, 200, 250, 300, 350, 400], "Cu in a cycle": [0.1, 0.68, 2.0, 0.086, 0.91, 2.8, 3.7], "Al in a cycle": [0, 0, 0, 0, 0.1, 4.6, 60], "Cu from the precursor alone, with no sink for its carbon": [0, 0, 0.015, 0, 0, 0, 0.0055], "Cu from the precursor alone, if its residues can form solids, and its carbon graphite, with no barrier": [0, 0, 0.015, 0, 0, 0, 0.0079], "atoms from Al(CH3)3 alone, in one dose after a long exposure of the clean face": [0, 0, 0, 0.067, 0.99, 10, 71], "still_changing_in_the_last_cycle": "75 and 350 to 375 °C", "earlier_cycles_that_did_grow_where_the_last_doesn't,_if_ten_or_more": {"75 °C": 15, "100 °C": 15, "250 °C": 55}, "where_the_layer_swings_from_cycle_to_cycle_so_that_the_last_ones'_mean_is_given": "500 °C", "C left in broken ligands by its first dose": [6.8, 13, 16, 13, 17, 17, 16], "at_100_°C_where_the_cycles_give_no_growth": {"left_on_each_nm2": {"CH3C(O)CHC(CH2)O*": 3.4}, "most_limiting_step": "CH3* → CH3(g), in the dose and purge of Al(CH3)3. Its barrier on the bare face is 1.70 eV. Made ten times faster both ways, it raises the growth a few cycles later from 0.099 to 0.28, the most of 6 tried that pile up no residue. Over the last 20 of 200 more cycles the mean growth is 0.27 with that haste, and 0.093 without."}}, "optB88-vdW": {"outcomes": {"50 °C": "no growth of Cu", "75 to 125 °C": "self-limited growth", "150 to 175 °C": "no growth of Cu", "200 to 225 °C": "self-limited growth, with solid C favoured", "250 to 350 °C": "self-limited growth, with solid Al2O3 favoured", "375 °C": "no growth of Cu, with solid Al2O3 favoured; the co-reactant by itself, from the clean face, goes on depositing its own metal", "400 to 450 °C": "growth, off the film's composition, with solid Al2O3 favoured; the co-reactant by itself, from the clean face, goes on depositing its own metal", "475 to 650 °C": "the cycles deposit an excess of the co-reactant's metal, off the film's composition, with solid C favoured; the co-reactant by itself, from the clean face, goes on depositing its own metal"}, "°C": [100, 150, 200, 250, 300, 350, 400], "Cu in a cycle": [0.98, 0.15, 0.23, 0.73, 2.0, 2.4, 2.2], "Al in a cycle": [0, 0, 0, 0, 0, 0, 0.71], "Cu from the precursor alone, with no sink for its carbon": [0, 0.022, 0, 0, 0, 0.019, 0.014], "Cu from the precursor alone, if its residues can form solids, and its carbon graphite, with no barrier": [0, 0.022, 0, 0, 0, 0.022, 0.019], "atoms from Al(CH3)3 alone, in one dose after a long exposure of the clean face": [0, 0, 0, 0, 0.02, 0.3, 2.9], "still_changing_in_the_last_cycle": "125 to 150 and 425 to 450 °C", "earlier_cycles_that_did_grow_where_the_last_doesn't,_if_ten_or_more": {"150 °C": 99, "175 °C": 38, "375 °C": 11}, "where_the_layer_swings_from_cycle_to_cycle_so_that_the_last_ones'_mean_is_given": "350, 400 and 525 to 550 °C", "C left in broken ligands by its first dose": [0.034, 0.45, 4.9, 16, 17, 15, 12], "at_50_°C_where_the_cycles_give_no_growth": {"left_on_each_nm2": {"CH3*": 7.6}, "most_limiting_step": "CH3* → CH3(g), in the dose and purge of Cu(acac)2. Its barrier on the bare face is 1.55 eV. Made ten times faster both ways, it raises the growth a few cycles later from 0.06 to 0.28, the most of 4 tried that pile up no residue. Over the last 20 of 200 more cycles the mean growth is 0.28 with that haste, and 0.06 without."}}, "RPBE": {"outcomes": {"50 to 225 °C": "no growth of Cu", "250 to 300 °C": "no growth of Cu, with solid C favoured", "325 to 350 °C": "no growth of Cu, with solid Cu9Al4 favoured", "375 °C": "no growth of Cu, with solid C favoured", "400 to 475 °C": "no growth of Cu, with solid Cu9Al4 favoured; the co-reactant by itself, from the clean face, goes on depositing its own metal", "500 to 650 °C": "the cycles deposit an excess of the co-reactant's metal, with solid Cu9Al4 favoured; the co-reactant by itself, from the clean face, goes on depositing its own metal"}, "°C": [100, 150, 200, 250, 300, 350, 400], "Cu in a cycle": [0, 0, 0, 0, 0, 0, 0], "Al in a cycle": [0, 0, 0, 0, 0, 0, 0.26], "Cu from the precursor alone, with no sink for its carbon": [0, 0, 0, 0, 0, 0, 0], "Cu from the precursor alone, if its residues can form solids, and its carbon graphite, with no barrier": [0, 0, 0, 0, 0, 0, 0], "atoms from Al(CH3)3 alone, in one dose after a long exposure of the clean face": [0, 0, 0, 0, 0, 0.06, 0.24], "still_changing_in_the_last_cycle": "375 °C", "C left in broken ligands by its first dose": [0, 0, 0, 0, 0, 0, 0], "at_400_°C_where_the_cycles_give_no_growth": {"left_on_each_nm2": {"Al*": 13, "Al(CH3)*": 0.71}, "most_limiting_step": "The face is still slowly filling with C, of which the doses remove less than they bring."}}, "rev-vdW-DF2, if every adsorbate crowds every other": {"50 to 150 °C": "no growth of Cu", "175 to 225 °C": "no growth of Cu, with solid C favoured", "250 to 300 °C": "no growth of Cu", "325 to 475 °C": "no growth of Cu, with solid Al2O3 favoured", "500 to 650 °C": "no growth of Cu, with solid C favoured"}}, "one_simulated_cycle": {"about": "Cycle 100 of rev-vdW-DF2's simulation at 300 °C, on each nm². Only the largest amounts are given.", "doses": [{"dose": "Cu(acac)2", "gases_given_off_less_taken_up": {"Cu(acac)2(g)": -1.4, "Al(acac)(CH3)2(g)": 0.41, "Al(CH3)3(g)": 0.11, "CH2CO(g)": 0.008}, "left_after_its_purge": {"CH3C(CH)O*": 3.2, "Al*": 3.1, "CH3C(C)O*": 2.5, "Al(acac)*": 2.4}}, {"dose": "Al(CH3)3", "gases_given_off_less_taken_up": {"Al(CH3)3(g)": -3.0, "CH3(g)": 2.8, "Al(acac)(CH3)2(g)": 2.4, "H2O(g)": 0.0055, "CH3CCH(g)": 0.0051}, "left_after_its_purge": {"Al*": 4.9, "CH3C(CH)O*": 3.1, "CH3C(C)O*": 2.6, "Al(CH3)*": 1.2}}], "atoms_still_piling_up_in_each_cycle": {"C": 0.0054}}, "simulated_window_up_to_400_°C": {"rev-vdW-DF2": "none", "r²SCAN+rVV10": "125 °C", "optB88-vdW": "75 to 125 °C", "RPBE": "none", "agreement": "The functionals disagree on whether there is one.", "rev-vdW-DF2, if every adsorbate crowds every other": "none", "what the precursor's own deposition leaves of each window if its carbon can also become graphite with no barrier": {"r²SCAN+rVV10": "125 °C", "optB88-vdW": "75 to 125 °C"}, "self-limited growth, without the window's other conditions": {"rev-vdW-DF2": "225 to 350 °C", "r²SCAN+rVV10": "125 to 200 °C", "optB88-vdW": "75 to 125 and 200 to 350 °C", "RPBE": "none"}}}